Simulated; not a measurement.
{"formula": "Tl3PaV2S6", "space_group": "C2/m", "property": "relaxed structure and formation energy", "method": {"name": "r²SCAN", "program": "dft", "known_error": "On compounds of Pa to Cm in our tests, with or without rVV10, it missed over 50 measured formation enthalpies by 0.07 to 0.08 eV per atom and 147 volumes by 2.2% on average. Its competing phases and elements may have used any of our builds. Put on one zero, their energies agreed within 0.13 meV per atom in nine of ten, but about one magnetic run in fifty ended in another state."}, "notes": ["A learned potential took the relaxation's first steps, and DFT finished it. No distortion of lower symmetry was looked for, except any that an order of spins or orbitals brings, so the crystal may be unstable against one.", "The values with spin–orbit coupling rest on a further run, with no atom moved and the spins started along c. All the others leave it out. With Pa to Cm we haven't tested the coupling's effect on the formation energy against measurement, and it can differ much between functionals and between programs.", "The hull is built from a list of measured and predicted phases of these elements, in the same method. Most of those were relaxed by a learned potential and then loosely by DFT, which in a few left the potential's cell as it was.", "In our tests the cohesive energies of 22 transition metals missed by 0.4 eV per atom on average, and a compound carries its elements' errors in proportion.", "In our tests the cohesive energies of Th to Cm missed by up to 1 eV per atom.", "Without spin–orbit coupling, which lowers free atoms of Tl, Pb, Bi and Po, the cohesive energy is too high.", "A label such as Tl1 counts that element's sites, in the structure's order.", "Our list of phases has no other structure of this formula, so none was compared.", "Few compounds of Pa have been made, so a missing competing phase is likelier than usual.", "Protactinium has no stable isotope, so this crystal is radioactive.", "r²SCAN can choose the wrong magnetic order, or give one to a crystal that really has none."], "caution": "Some of these results are doubtful; see the notes after them.", "values": {"formation_energy_eV_per_atom": -1.169, "energy_above_hull_meV_per_atom": 1, "cohesive_energy_eV_per_atom": 4.48, "band_gap_eV": 0.43, "gap_is_direct": false, "least_direct_gap_eV": 0.46, "density_g_per_cm3": 6.88, "volume_Å3_per_atom": 22.89, "magnetic_order": "antiferromagnetic", "kind_of_order_is_decided_in_this_method": true, "net_moment_μB_per_formula_unit": 0.0, "formation_energy_with_spin_orbit_eV_per_atom": -1.138, "band_gap_with_spin_orbit_eV": 0.34, "dimensions_of_bonding": 3, "is_polar": false, "nearest_neighbours_Å": {"V–S": 2.55, "Pa–S": 2.65, "Tl–S": 3.16}, "neighbours": {"Tl1": "6 S (2 at 3.16 and 4 at 3.23 Å) and 6 Tl (4 at 3.71 and 2 at 3.75 Å)", "Tl2": "6 S (2 at 3.16 and 4 at 3.23 Å) and 6 Tl (1 at 3.66, 2 at 3.71 and 3 at 3.75 Å)", "Pa": "6 S (2 at 2.65 and 4 at 2.66 Å) [PaS₆ octahedron, angles 86 to 94°]", "V": "6 S (4 at 2.55 and 2 at 2.56 Å) [VS₆ octahedron]", "S1": "2 V at 2.55 Å, 1 Pa at 2.65 Å and 3 Tl (1 at 3.16 and 2 at 3.23 Å)", "S2": "2 V at 2.55 and 2.56 Å, 1 Pa at 2.66 Å and 3 Tl (1 at 3.16 and 2 at 3.23 Å)"}, "shortest_distances_of_other_pairs_Å": {"V–V": 3.72, "Pa–V": 3.72}, "lowest_mixture_of_other_formulas": [{"formula": "Tl4PaS4", "space_group": "C2/m", "share_of_atoms": 0.562, "formation_energy_eV_per_atom": -0.994, "structure_is_by_analogy": true}, {"formula": "V5S6", "space_group": "P-31c", "share_of_atoms": 0.215, "formation_energy_eV_per_atom": -1.308, "structure_is_by_analogy": true}, {"formula": "V3S4", "space_group": "C2/m", "share_of_atoms": 0.155, "formation_energy_eV_per_atom": -1.304, "structure_is_from": "the Materials Project"}, {"formula": "Pa8VS17", "space_group": "C2/m", "share_of_atoms": 0.068, "formation_energy_eV_per_atom": -1.893, "structure_is_by_analogy": true}], "energy_above_that_mixture_meV_per_atom": 1}, "structure": {"cell": {"a": 6.449, "b": 11.17, "c": 7.926, "beta": 105.77}, "sites": [["Tl", "2a", 0, 0, 0], ["Tl", "4g", 0, 0.3361, 0], ["Pa", "2d", 0, 0.5, 0.5], ["V", "4h", 0, 0.1671, 0.5], ["S", "4i", 0.2155, 0, 0.6862], ["S", "8j", 0.2363, 0.3268, 0.6896]], "relaxed_in": "r²SCAN", "before_relaxation": {"source": "a calculated one from the Alexandria database", "space_group": "C2/m", "cell": {"a": 6.317, "b": 10.963, "c": 8.312, "beta": 106.14}, "sites": [["Tl", "2a", 0, 0, 0], ["Tl", "4g", 0, 0.3372, 0], ["Pa", "2d", 0, 0.5, 0.5], ["V", "4h", 0, 0.1678, 0.5], ["S", "4i", 0.2056, 0, 0.6752], ["S", "8j", 0.2443, 0.3215, 0.6781]]}}, "notes_on_the_results": {"notes": ["Through its 6 S, each Tl shares edges with 6 Tl, 2 Pa and 4 V, and corners with 2 Pa and 4 V. Through its 6 S, Pa shares edges with 6 Tl and 6 V, and corners with 6 Tl. Through its 6 S, V shares edges with 6 Tl, 3 Pa and 3 V, and corners with 6 Tl.", "The formation energy is relative to hcp Tl, tetragonal Pa, bcc V and orthorhombic S₈.", "The band gap is indirect, from the zone-boundary point k = (0, 1, 0.5) to the zone-boundary point k = (0, 1, 0). The least direct gap lies at the zone-boundary point k = (0, 1, 0). Here k is in the reciprocal axes of the conventional cell.", "Spin–orbit coupling changes the gap by at most a third, and on average narrows the direct gaps by under a third of the least one, so the bands are taken not to be inverted by it.", "Without a U, the gap in r²SCAN of a compound with moments on an open d shell can be several times too narrow."]}, "run_times": {"relaxation_and_ground_state": ["The learned potential PET-OMat, first guess at the structure, which DFT may not use (12 atoms): 6 s on 4 vCPUs (AMD EPYC).", "r²SCAN single point (12 atoms, 40 k-points, spin-polarised): 42 s on 4 vCPUs (Intel Xeon).", "r²SCAN single point, 17 runs: from 9 s (12 atoms, 180 k-points, light settings) to 39 s (24 atoms, 90 k-points, spin-polarised, light settings) on 16 vCPUs (Intel Xeon), summing to 6.2 min.", "r²SCAN relaxation, 4 runs (12 atoms, spin-polarised): from 25 s (63 k-points, 6 steps) to 48 s (180 k-points, 2 steps) on 16 vCPUs (Intel Xeon), summing to 2.2 min.", "r²SCAN single point, 2 runs (spin-polarised, light settings): 18 s (12 atoms, 180 k-points) and 2.6 min (24 atoms, 96 k-points) on 16 vCPUs (Intel Xeon).", "r²SCAN single point with band energies, 2 runs (12 atoms, 180 k-points, spin-polarised): 23 s (bands at 30 k-points) and 46 s (bands at 167 k-points) on 16 vCPUs (Intel Xeon).", "r²SCAN single point with band energies (12 atoms, 48 k-points, bands at 10 k-points, spin-polarised): 38 s on 4 vCPUs (Intel Xeon).", "r²SCAN+SOC single point with band energies, 2 runs (12 atoms, 48 k-points): 25 s (bands at 10 k-points) and 56 s (with a search for the band edges over many further k-points) on 16 vCPUs (Intel Xeon).", "Together these used 3.8 vCPU-hours."]}}